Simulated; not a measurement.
{"step": "C2H5* → CH3CH* + H*", "face": "NiAl(100)", "about": "Part of a network of reactions for the thermal atomic layer deposition of NiAl on itself. The slab was cut from the crystal at rev-vdW-DF2's lattice (a = 2.881 Å), and is 8.6 Å thick, with its lowest 57% of atoms held and Al outermost. In rev-vdW-DF2 its surface energy is 26% above that of the lowest face that was tried, (110), at chemical potentials midway between those of the film's equilibria with its two neighbouring solids. In rev-vdW-DF2's tests of this slab with Cl, CO and an adatom, a finer k-mesh than the energies' moved an energy of adsorption by up to 0.02 eV (1.4%), a wider cell (where the site was the same) by 0.007 eV (0.4%), and more held layers by 0.03 eV (1.9%), where the percentages are of those energies' mean size.", "method": "Plane-wave PAW DFT in our DFT code. rev-vdW-DF2 made the structures and vibrations, from starts that learned potentials proposed, and r²SCAN+rVV10, optB88-vdW and RPBE are single points on those structures. optB88-vdW is close kin to rev-vdW-DF2, so their agreement shows little, and RPBE has no dispersion, so it binds large fragments too weakly. A star marks what is adsorbed. Each fragment is alone in its cell on a clean face, where a film that grows is crowded and rough. Energies are electronic, with no zero-point energy unless they say so. The slab is Al48Ni36, with its lowest 48 atoms held, in a cell of 1.00 nm² by 25 Å, with a dipole correction. Its k-mesh is 2×2 shifted for structures and 3×3 shifted for energies, which are extrapolated from a Gaussian smearing of 0.2 eV. Each energy had a search for lower electronic states. rev-vdW-DF2's also tested for a magnet, and the other methods have spin only where it found one. Wavenumbers are with the slab held still, so by the reduced mass the stretch of a bond to one of its atoms is too low, by up to about half where that atom is much the lighter. Reactants and products are each at their lowest found, and apart, from runs that aren't among those timed here. Atoms count as bonded within 1.22 times the sum of their covalent radii plus 0.1 Å, and hollows of different stacking aren't told apart.", "search": "The learned potential PET-MAD began 18 scans and 40 guesses with the bonds half made, and refined the lowest, which it also tried at 24 other places. Another learned potential climbed from 32 copies of the lowest tops. DFT tried 4 of the lowest paths, and a lower one may exist. Moves between sites and conformers are taken to be faster than the step. One calculator jumped between all these structures, which is the likely cause of any warning on its trajectory's energy.", "known_errors": ["Against 15 barriers of small molecules on Ru, Rh, Ir and NiAl, derived from measurements (three are those of functionals that match molecular beams, one of them RPBE), the mean absolute error was 0.41 eV (46% of the mean size) in rev-vdW-DF2, 0.50 (55%) in r²SCAN+rVV10, 0.35 (39%) in optB88-vdW and 0.16 (18%) in RPBE. On average rev-vdW-DF2 put the 7 from the gas 0.56 eV (77%) too low, the 5 splittings on the surface 0.29 eV (31%) too low and the 3 recombinations 0.28 eV (22%) too high. In rev-vdW-DF2, 29 differences between them of over 0.2 eV (0.87 on average) were 58% off, and 86% had the right sign. So rev-vdW-DF2 missed our pass mark (0.2 eV and 25%, with differences under 50% off and 85% right in sign). RPBE met it. Trends between faces are barely tested. No measured case had a halogen, a precursor or a large ligand, or was on Mo or a silicide.", "A random 162 steps were searched again on PET-MAD alone, about three times as hard and from another seed. In rev-vdW-DF2 its top was over 0.1 eV lower (about 14% of a typical barrier) in 24, and that much higher in 11. Only 10 of the lower ones were converged saddles that lead to the products, and those were at most 0.5 eV lower.", "As a test of the program alone, VASP made r²SCAN+rVV10 single points on the same structures for 1099 steps of smaller fragments without spin. Its barriers differed from our DFT code's by a mean 0.004 eV (0.6% of their mean size), and by at most 0.03."], "outcome": "The top is a saddle that was converged on DFT's forces, with a negative curvature along its mode. DFT relaxations from its two sides gave the structures before and after it. Those could stop at 0.05 eV/Å, so either may be a shelf and no true minimum.", "top_above_the_reactants_eV": {"rev-vdW-DF2": 1.28, "r²SCAN+rVV10": 1.34, "optB88-vdW": 1.32, "RPBE": 1.38, "range": "0.10 eV, 8% of their mean size (0.06 eV without RPBE)"}, "reaction_energy_eV": {"rev-vdW-DF2": -0.15, "r²SCAN+rVV10": -0.12, "optB88-vdW": -0.2, "RPBE": -0.05, "range": "0.15 eV, 115% of their mean size (0.08 eV without RPBE)", "signs": "agree"}, "rates": {"about": "By transition-state theory, at kT/h over the highest in free energy of the top and the two sides, with no tunnelling, diffusion or count of equivalent paths. Where two fragments meet, a constant is per site, and is to be multiplied by both coverages. The adsorbate's atoms vibrate harmonically on a rigid slab, with imaginary modes and those under 50 cm⁻¹ raised to that, which understates the entropy of what is loosely bound.", "°C": [200, 300, 400], "forward": {"rev-vdW-DF2_zero_point_change_to_the_top_eV": -0.18, "rev-vdW-DF2_prefactor_over_the_top_at_300_°C_per_s": "1.4e+12", "log10_rate_constant_per_s": {"rev-vdW-DF2": [0.4, 2.5, 4.0], "r²SCAN+rVV10": [-0.3, 2.0, 3.5], "optB88-vdW": [-0.1, 2.1, 3.6], "RPBE": [-0.7, 1.6, 3.2], "range": [1.1, 0.9, 0.8], "range_without_RPBE": [0.7, 0.5, 0.5]}}, "backward": {"rev-vdW-DF2_zero_point_change_to_the_top_eV": -0.05, "rev-vdW-DF2_prefactor_over_the_top_at_300_°C_per_s": "8.5e+12", "log10_rate_constant_per_s": {"rev-vdW-DF2": [-1.8, 0.8, 2.7], "r²SCAN+rVV10": [-2.1, 0.5, 2.4], "optB88-vdW": [-2.8, 0.0, 1.9], "RPBE": [-1.8, 0.8, 2.6], "range": [1.0, 0.8, 0.8], "range_without_RPBE": [1.0, 0.8, 0.8]}}}, "in_rev-vdW-DF2": {"apart": {"C2H5*": "C to 1 Al", "CH3CH*": "C to 2 Al", "H*": "H to 1 Al"}, "along_the_path": {"before": {"eV_against_the_top_on_the_structures_mesh": -1.29, "parting_C1–H3_Å": 1.11, "bonded": "C to 1 Al"}, "top": {"eV_against_the_top_on_the_structures_mesh": 0.0, "parting_C1–H3_Å": 1.62, "bonded": "C to 2 Al; H to 2 Al"}, "after": {"eV_against_the_top_on_the_structures_mesh": -1.27, "parting_C1–H3_Å": 3.26, "bonded": "C to 2 Al; H to 1 Al"}}, "at_the_top": {"bonds_to_the_slab_Å": {"C1–Al(s)": [2.08, 2.16], "H3–Al(s)": [1.86, 2.02]}, "own_bonds_Å": {"C1–H2": 1.1, "C1–C4": 1.52, "C4–H5": 1.1, "C4–H6": 1.1, "C4–H7": 1.1}, "bader_charge_e": -1.43, "bader_charges_e": {"C1": -1.02, "H2": 0.01, "H3": -0.42, "C4": 0.02, "H5": -0.03, "H6": 0.0, "H7": 0.01}, "work_function_eV": {"clean": 4.22, "with_it": 4.0}, "largest_move_of_a_slab_atom_Å": 0.18, "wavenumbers_cm-1": "1250i 112 120 210 269 303 412 606 852 955 974 1019 1162 1239 1344 1415 1423 2887 2916 2941 2959", "structure_Å": "C1 0.00 0.00 1.73; H2 0.56 -0.85 2.16; H3 1.56 0.28 1.39; C4 -0.63 0.81 2.85; H5 -1.32 1.58 2.47; H6 0.13 1.32 3.46; H7 -1.21 0.16 3.53; Al(s) -0.93 -0.95 0.12; Al(s) 0.65 1.19 0.05; Al(s) 2.98 -0.29 0.06"}}, "run_times": ["a search for a fragment's poses with the learned potential PET-MAD (91 atoms): 305 s on 16 vCPUs (Intel Xeon).", "a search for a step's saddles with the learned potential PET-MAD (91 atoms): 873 s on 16 vCPUs (Intel Xeon).", "rev-vdW-DF2 search for a saddle and its ends in our DFT code, with the learned potential PET-MAD choosing the steps, 2 runs (91 atoms): 865 to 1,215 s each on 16 vCPUs (AMD EPYC, Intel Xeon).", "rev-vdW-DF2 relaxation of a slab in our DFT code (84 atoms): 53 s on 16 vCPUs (Intel Xeon).", "rev-vdW-DF2 single point on a slab in our DFT code, with a search for lower electronic states, 3 runs (84 to 91 atoms): 25 to 516 s each on 16 vCPUs (AMD EPYC, Intel Xeon).", "r²SCAN+rVV10 single point on a slab in our DFT code, with a search for lower electronic states, 2 runs (84 to 91 atoms): 214 to 272 s each on 16 vCPUs (Intel Xeon).", "optB88-vdW single point on a slab in our DFT code, with a search for lower electronic states, 2 runs (84 to 91 atoms): 37 to 40 s each on 16 vCPUs (AMD EPYC).", "RPBE single point on a slab in our DFT code, with a search for lower electronic states, 2 runs (84 to 91 atoms): 58 to 313 s each on 16 vCPUs (Intel Xeon).", "searches for saddles and their ends with a learned potential, and not DFT (91 atoms): 16 s on one shared H100.", "rev-vdW-DF2 force constants of an adsorbate by finite differences in our DFT code, 2 runs (91 atoms): 222 to 411 s each on 16 vCPUs (AMD EPYC)."]}